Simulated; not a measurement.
{"formula": "AgMg2InSe4", "space_group": "I-42m", "property": "Raman spectrum", "method": {"name": "harmonic modes at Γ, from force constants by displacements in r²SCAN+rVV10, and Born charges and Raman tensors by perturbation theory in r²SCAN, with Placzek's formula for a powder's areas at 532 nm and 300 K, off resonance", "program": "The DFT code, with our own scripts for the modes, their symmetries and their areas", "known_error": "In our tests on 40 insulators, half of 110 measured Raman lines were met within 1.4%, and nine in ten within 7%; the line of largest area was the one that is measured strongest in 8 of 10 crystals (whose spectra we took from memory), and no efficiency was set against a measured one."}, "notes": ["Strongest means of largest area. Widths aren't calculated, and a narrow line may stand taller.", "Only a few kinds of bond are examined in naming a mode's motion, so it may also stretch others.", "The remaining notes are on the crystal's structure and ground state.", "r²SCAN+rVV10 puts Cu's and Ag's filled d levels too high, so such a compound's gap is typically 0.6 to 1.1 eV too narrow, and can close."], "caution": "Some of these results are doubtful; see the notes after them.", "values": {"lines_allowed_by_symmetry": 14, "strongest_line_cm-1": 187, "strongest_line_percent_of_area": 34, "strongest_line_efficiency_1e-9_per_cm_per_sr": 1100, "total_efficiency_1e-9_per_cm_per_sr": 3400, "lines": [{"frequency_cm-1": 44, "symmetry": "E", "area_percent_of_strongest": null, "kinetic_energy_and_motion": "Se 45%, Ag 44%"}, {"frequency_cm-1": 50, "symmetry": "B2", "area_percent_of_strongest": null, "kinetic_energy_and_motion": "Ag 53%, In 26%, Se 20%"}, {"frequency_cm-1": 81, "symmetry": "E", "area_percent_of_strongest": 40, "kinetic_energy_and_motion": "Se 46%, In 39%"}, {"frequency_cm-1": 95, "symmetry": "B1", "area_percent_of_strongest": 2, "kinetic_energy_and_motion": "Se 69%, Mg 31%"}, {"frequency_cm-1": 141, "symmetry": "B2", "area_percent_of_strongest": 33, "kinetic_energy_and_motion": "Se 54%, Ag 28%, In 17%"}, {"frequency_cm-1": 142, "symmetry": "E", "area_percent_of_strongest": 19, "kinetic_energy_and_motion": "Se 63%, Ag 32%"}, {"frequency_cm-1": 154, "symmetry": "A1", "area_percent_of_strongest": 86, "kinetic_energy_and_motion": "Se 100%"}, {"frequency_cm-1": 187, "symmetry": "A1", "area_percent_of_strongest": 100, "kinetic_energy_and_motion": "Se 100%; stretches In–Se"}, {"frequency_cm-1": 206, "symmetry": "E", "area_percent_of_strongest": 8, "kinetic_energy_and_motion": "Se 58%, In 41%; stretches In–Se"}, {"frequency_cm-1": 215, "symmetry": "B2", "area_percent_of_strongest": 8, "kinetic_energy_and_motion": "Se 62%, In 37%; stretches In–Se"}, {"frequency_cm-1": 265, "symmetry": "B1", "area_percent_of_strongest": "<1", "kinetic_energy_and_motion": "Mg 69%, Se 31%; stretches Mg–Se"}, {"frequency_cm-1": 281, "symmetry": "E", "area_percent_of_strongest": "<1", "kinetic_energy_and_motion": "Mg 80%, Se 20%; stretches Mg–Se"}, {"frequency_cm-1": 282, "symmetry": "B2", "area_percent_of_strongest": "<1", "kinetic_energy_and_motion": "Mg 90%; stretches Mg–Se"}, {"frequency_cm-1": 285, "symmetry": "E", "area_percent_of_strongest": "<1", "kinetic_energy_and_motion": "Mg 85%, Se 15%; stretches Mg–Se"}], "optical_modes_by_where_symmetry_allows_them": {"Raman": "2A1 + 2B1", "Raman and infrared": "4B2 + 6E", "neither Raman nor infrared": "A2"}, "mean_electronic_permittivity": 5.6}, "structure": {"cell": {"a": 6.051, "c": 11.708}, "sites": [["Ag", "2a", 0, 0, 0], ["Mg", "4d", 0, 0.5, 0.25], ["In", "2b", 0, 0, 0.5], ["Se", "8i", 0.2457, 0.2457, 0.371]], "relaxed_in": "r²SCAN+rVV10", "starting_structure": "a calculated one from the Alexandria database"}, "ground_state": {"method": "r²SCAN+rVV10", "program": "dft", "energy_above_hull_meV_per_atom": 17, "magnetic_order": "none"}, "notes_on_the_results": {"notes": ["Its lines under 50 cm⁻¹ aren't counted among the strongest, in the shares or in the efficiencies. They lie close to the laser's own line, and their areas go nearly as the inverse square of an unsure frequency. As calculated, and in percent of the strongest line above 50 cm⁻¹, those areas are 45 at 44 and 3 at 50 cm⁻¹.", "The line at 154 cm⁻¹ is 86% as strong as the strongest, so a small error could make them change places.", "In the vibration at 187 cm⁻¹, with the largest move of an atom taken as 0.1 Å, the first-order changes of length include +0.04 Å for Mg–Se (2.57 Å long) and −0.10 Å for In–Se (2.59 Å long).", "With a least direct gap of only 1.69 eV in r²SCAN+rVV10, the Raman strengths are rough, and in our test a gap of 1.2 eV gave ZnO the wrong strongest line. They grow fast as a gap narrows, so any error in the gap shows in them, and a laser of 2.33 eV that is near the real gap, or above it, gives other strengths, by resonance.", "Polar modes are given at their transverse frequencies, with only the Raman area that is scattered within about 15 cm⁻¹ of those. Their longitudinal and oblique waves scatter at other frequencies, up to 316 cm⁻¹, and are left out of the lines, the total and the shares.", "A separate calculation of its harmonic spectrum, by frozen waves, found no imaginary mode at its own wavevectors."]}, "run_times": {"this_property": ["r²SCAN+rVV10 finite-difference Γ-point phonons with their ground state (8 atoms, 75 k-points): 38 s on 16 vCPUs (AMD EPYC).", "r²SCAN DFPT permittivity and Born charges with their ground state (8 atoms, 75 k-points, further k-points of its own for the field's response): 56 s on 4 vCPUs (AMD EPYC).", "r²SCAN DFPT Raman tensors and χ⁽²⁾ with their ground state (8 atoms, 4×4×4 k-mesh, 6×6×6 k-mesh for the density and further k-points of its own for the field's response): 2.6 min on 16 vCPUs (AMD EPYC).", "Together these used 56 vCPU-minutes."]}}